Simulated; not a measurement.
{"formula": "NiSbSe", "space_group": "P2_13", "property": "Bader charges", "method": {"name": "r²SCAN, with Bader's analysis of the density", "program": "our DFT code", "known_error": "In our tests on over 100 crystals, our DFT code's and VASP's mean charges of an element differed by 0.01 e in the median, and by about 0.3 e at most, in perchlorates, where our DFT code's match a calculation with all the electrons."}, "notes": ["A Bader charge is not an oxidation state: in a salt it's usually smaller, and in an alloy it also counts how the atoms share the space.", "Our own script averages the atoms' charges, and gives any maximum of the density on a bond between two like atoms of a non-metal or metalloid to those atoms.", "Electrons between the atoms, as in an electride, count as an atom's unless the density has a maximum there.", "The values leave out spin–orbit coupling."], "values": {"mean_charges_e": {"Ni": 0.08, "Sb": 0.52, "Se": -0.6}, "mean_basin_volumes_Å3": {"Ni": 12.7, "Sb": 22.0, "Se": 22.1}}, "structure": {"cell": {"a": 6.101}, "sites": [["Ni", "4a", 0.2578, 0.2578, 0.2578], ["Sb", "4a", 0.6209, 0.6209, 0.6209], ["Se", "4a", 0.8737, 0.8737, 0.8737]], "relaxed_in": "r²SCAN", "starting_structure": "a measured one from the Crystallography Open Database"}, "ground_state": {"method": "r²SCAN", "program": "our DFT code", "energy_above_hull_meV_per_atom": 0, "magnetic_order": "none"}, "run_times": {"this_property": ["Our DFT code, r²SCAN single point with Bader charges (12 atoms, 432 k-points): 53 s on 4 vCPUs (AMD EPYC)."]}}